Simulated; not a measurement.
{"series": "Capture at the (-2/-3) level of Ag on a cation's site, in several hosts", "what_changes": "the host", "about": "These values are gathered from the members' own records, and the series may have further members that aren't given here. A pair of members is compared in the methods that have both. The methods disagree on it if two put it in opposite orders, each by more than any stated margin, and it's otherwise too close to tell if one is within that margin. Signs are counted likewise. A percentage is null where the mean size is within the margin. Agreement between methods doesn't show that they're right.", "quantities": [{"quantity": "the level above the valence band, in eV", "methods_and_checks": ["DFT, in supercells of 120 to 224 sites, with the screened hybrid HSE06, r²SCAN with 1/ε∞ of exact exchange (DD-r²SCAN), the middle-range hybrid HISS and plain r²SCAN. Each has its own band edges and its own curves, along the line between the two charges' minima. A small v is a vacancy. HSE06's levels passed their lab check, missing 55 measured ones, mostly in Si, Ge and GaN, by 0.13 eV on average (10% of the gap), while HISS's and r²SCAN's failed it. HSE06's differences within a host missed by 0.14 eV, nearly their own mean size, its only three in oxides were about 0.4 eV too shallow, and no gate oxide or silicon nitride was checked."], "members": [{"member": "Ag_Ti in tetragonal SrTiO₃", "note": "Its own record has further notes.", "HSE06": 2.16, "DD-r²SCAN": 2.44, "HISS": 2.7}, {"member": "Ag_Ti in rutile TiO₂", "note": "Its own record has further notes.", "HSE06": 1.81, "DD-r²SCAN": 1.87, "HISS": 2.41, "r²SCAN": 1.15}, {"member": "Ag_Zr in monoclinic ZrO₂", "HSE06": 2.78, "DD-r²SCAN": 3.17, "HISS": 3.33, "r²SCAN": 2.22}, {"member": "Ag_Hf in Hf₀.₅Zr₀.₅O₂ in hafnia's polar orthorhombic form, with Hf and Zr in alternate (001) planes", "HSE06": 2.77, "DD-r²SCAN": 3.16, "HISS": 3.34, "r²SCAN": 2.22}, {"member": "Ag_Hf in monoclinic HfO₂", "HSE06": 2.98, "DD-r²SCAN": 3.42, "HISS": 3.54, "r²SCAN": 2.37}, {"member": "Ag_Si in β-Si₃N₄", "HSE06": 3.21, "DD-r²SCAN": 3.73, "HISS": 3.64, "r²SCAN": 2.72}], "agreement": {"margin": 0.03, "all methods": {"on_each_member's_sign": {"agree": 6, "disagree": 0}, "on_each_pair's_order": {"agree": 14, "disagree": 0}}, "DD-r²SCAN against HSE06": {"on_each_member's_sign": {"agree": 6, "disagree": 0}, "on_each_pair's_order": {"agree": 14, "disagree": 0}, "mean_difference": 0.347, "mean_absolute_difference_as_percent_of_the_mean_size": 13.2, "mean_absolute_difference_in_changes_between_members_as_percent_of_their_mean_size": 29.4}, "HISS against HSE06": {"on_each_member's_sign": {"agree": 6, "disagree": 0}, "on_each_pair's_order": {"agree": 14, "disagree": 0}, "mean_difference": 0.542, "mean_absolute_difference_as_percent_of_the_mean_size": 20.7, "mean_absolute_difference_in_changes_between_members_as_percent_of_their_mean_size": 10.0}, "r²SCAN against HSE06": {"on_each_member's_sign": {"agree": 5, "disagree": 0}, "on_each_pair's_order": {"agree": 9, "disagree": 0}, "mean_difference": -0.574, "mean_absolute_difference_as_percent_of_the_mean_size": 21.2, "mean_absolute_difference_in_changes_between_members_as_percent_of_their_mean_size": 13.3}}}, {"quantity": "the mean of the two charges' relaxation energies, in eV", "methods_and_checks": ["DFT, in supercells of 120 to 224 sites, with the screened hybrid HSE06, r²SCAN with 1/ε∞ of exact exchange (DD-r²SCAN), the middle-range hybrid HISS and plain r²SCAN. Each has its own band edges and its own curves, along the line between the two charges' minima. A small v is a vacancy. These missed their lab check: 20 in HSE06, mostly in GaN, were too large by 0.17 eV on average (53% of their mean), as an offset and not a factor, though changes within a host were good to 28%."], "members": [{"member": "Ag_Ti in tetragonal SrTiO₃", "note": "Its own record has further notes.", "HSE06": 1.06, "DD-r²SCAN": 1.03, "HISS": 1.16}, {"member": "Ag_Ti in rutile TiO₂", "note": "Its own record has further notes.", "HSE06": 0.82, "DD-r²SCAN": 0.77, "HISS": 0.94, "r²SCAN": 0.64}, {"member": "Ag_Zr in monoclinic ZrO₂", "HSE06": 1.19, "DD-r²SCAN": 1.21, "HISS": 1.31, "r²SCAN": 1.01}, {"member": "Ag_Hf in Hf₀.₅Zr₀.₅O₂ in hafnia's polar orthorhombic form, with Hf and Zr in alternate (001) planes", "HSE06": 1.07, "HISS": 1.21, "r²SCAN": 0.92}, {"member": "Ag_Hf in monoclinic HfO₂", "HSE06": 1.19, "DD-r²SCAN": 1.22, "HISS": 1.31}, {"member": "Ag_Si in β-Si₃N₄", "HSE06": 0.66, "DD-r²SCAN": 0.67, "HISS": 0.7}]}, {"quantity": "the classical barrier to capturing an electron, in eV, where the level is in the gap and the curves give one under 2.5", "methods_and_checks": ["DFT, in supercells of 120 to 224 sites, with the screened hybrid HSE06, r²SCAN with 1/ε∞ of exact exchange (DD-r²SCAN), the middle-range hybrid HISS and plain r²SCAN. Each has its own band edges and its own curves, along the line between the two charges' minima. A small v is a vacancy. These missed their lab check: half of 16 in HSE06 were 0.12 to 2.3 eV where the measured activation energy is under 0.09, so a high one doesn't show that the real capture is slow."], "members": [{"member": "Ag_Ti in tetragonal SrTiO₃", "note": "Its own record has further notes.", "HSE06": 0.01, "DD-r²SCAN": 0.03, "HISS": 0.01}, {"member": "Ag_Ti in rutile TiO₂", "note": "Its own record has further notes.", "DD-r²SCAN": 0.25, "HISS": 0.19, "r²SCAN": 0.08}, {"member": "Ag_Zr in monoclinic ZrO₂"}, {"member": "Ag_Hf in Hf₀.₅Zr₀.₅O₂ in hafnia's polar orthorhombic form, with Hf and Zr in alternate (001) planes"}, {"member": "Ag_Hf in monoclinic HfO₂", "DD-r²SCAN": 0.85, "HISS": 0.58, "r²SCAN": 0.33}, {"member": "Ag_Si in β-Si₃N₄"}]}, {"quantity": "the classical barrier to capturing a hole, in eV, where the level is in the gap and the curves give one under 2.5", "methods_and_checks": ["DFT, in supercells of 120 to 224 sites, with the screened hybrid HSE06, r²SCAN with 1/ε∞ of exact exchange (DD-r²SCAN), the middle-range hybrid HISS and plain r²SCAN. Each has its own band edges and its own curves, along the line between the two charges' minima. A small v is a vacancy. These missed their lab check: half of 16 in HSE06 were 0.12 to 2.3 eV where the measured activation energy is under 0.09, so a high one doesn't show that the real capture is slow."], "members": [{"member": "Ag_Ti in tetragonal SrTiO₃", "note": "Its own record has further notes. HSE06's, DD-r²SCAN's and HISS's rest on an extended curve."}, {"member": "Ag_Ti in rutile TiO₂", "note": "Its own record has further notes. HSE06's, DD-r²SCAN's, HISS's and r²SCAN's rest on an extended curve."}, {"member": "Ag_Zr in monoclinic ZrO₂", "note": "HSE06's is 0.9 to 1.5, by where the extension begins. r²SCAN's rests on an extended curve."}, {"member": "Ag_Hf in Hf₀.₅Zr₀.₅O₂ in hafnia's polar orthorhombic form, with Hf and Zr in alternate (001) planes", "note": "DD-r²SCAN's, HISS's and r²SCAN's rest on an extended curve."}, {"member": "Ag_Hf in monoclinic HfO₂", "note": "HSE06's is 1.1 to 1.6, by where the extension begins. r²SCAN's rests on an extended curve."}, {"member": "Ag_Si in β-Si₃N₄", "note": "HSE06's and r²SCAN's rest on an extended curve."}]}]}